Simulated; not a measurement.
{"formula": "Cd2ZnS3", "space_group": "Imm2", "property": "point defect", "of": {"defect": "interstitial S"}, "method": {"name": "r²SCAN supercell at one k-point, searched from several starting structures in PBEsol, corrected for its size, and set against HSE06's band edges", "program": "VASP 6.6.1, with our DFT code for the band edges and the permittivity, and pydefect 0.10.1 for the correction"}, "notes": ["Charges from +4 to −2 were calculated, in a supercell of 48 atoms whose images lie 9.9 Å apart. There, at one mean-value k-point, away from Γ, VASP relaxed 25 defect structures with PBEsol, and then, with r²SCAN, the best at each charge that the defect held. A relaxation stops, often at its first step in the second functional, once it is predicted to gain under 4 meV more in the first or 8 meV in the second, and that gain is counted. One that runs out of steps may have up to 50 meV left. The size correction (after Kumagai and Oba) uses a static permittivity of 8.9 to 9.2 by axis.", "The remaining notes are on the crystal's structure and ground state.", "The gap in r²SCAN is typically 20 to 30% too narrow, by our tests."], "caution": "Some of these results are doubtful; see the notes after them.", "values": {"host_band_gap_eV": 2.37, "stable_charges": [2, 1, 0], "transition_levels": [{"charges": "+2/+1", "above_valence_band_eV": 0.19, "below_conduction_band_eV": 2.18}, {"charges": "+1/0", "above_valence_band_eV": 0.48, "below_conduction_band_eV": 1.88}], "formation_energy_with_fermi_level_at_valence_band_top_eV": {"+2": 0.88, "+1": 1.07, "0": 1.55, "-1": 4.53, "-2": 7.23}, "formation_energy_with_fermi_level_in_mid_gap_eV": 1.55, "growth_for_these_energies": {"favours_the_defect": "most", "chemical_potentials_from_elements_at_0_K_eV": {"S": 0.0}, "in_equilibrium_with": ["the phases into which the crystal would decompose, in its place", "elemental S"]}, "opposite_growth": {"chemical_potentials_from_elements_at_0_K_eV": {"S": -1.62}, "in_equilibrium_with": ["the phases into which the crystal would decompose, in its place", "elemental Cd", "solid CdS from the Materials Project"], "adds_to_formation_energy_eV": 1.62}, "unpaired_electrons": {"+2": 0, "+1": 1, "0": 0}, "capture_of_a_carrier": {"charge_before": 1, "captures": "electron", "zero_phonon_line_eV": 1.88, "relaxation_energy_eV": 0.57, "mean_phonon_energy_meV": 27, "huang_rhys_factor": null, "classical_barrier_to_nonradiative_capture_eV": 0.75, "emission_peak_if_radiative_eV": 1.31, "emission_width_at_300_K_eV": 0.42}}, "structure": {"cell": {"a": 4.013, "b": 12.119, "c": 5.743}, "sites": [["Cd", "4d", 0, 0.3368, 0], ["Zn", "2a", 0, 0, 0.0013], ["S", "2b", 0, 0.5, 0.7219], ["S", "4d", 0, 0.1578, 0.7689]], "relaxed_in": "r²SCAN", "starting_structure": "a calculated one from the Alexandria database"}, "ground_state": {"method": "r²SCAN", "program": "our DFT code", "energy_above_hull_meV_per_atom": 12, "magnetic_order": "none"}, "notes_on_the_results": {"notes": ["Aligned by the mean electrostatic potential, HSE06's valence-band top lies 0.40 eV below r²SCAN's, and its conduction-band bottom 0.20 eV above r²SCAN's, whose gap is 1.76 eV with the supercell's settings. Unless it is said below, a deep level stays put while those edges move, so its depth changes by that edge's shift.", "At a charge of 0, it has 1 S at 2.11 Å and 1 Zn at 2.28 Å, and one S atom has moved 1.1 Å away from it. At a charge of +1, with one unpaired electron and 69% of the atoms' spin on two S, it has 1 S at 2.01 Å and 1 Zn at 2.35 Å, and one S atom has moved 0.9 Å away from it. At a charge of +2, it has 2 S at 2.09 Å and 1 Zn at 2.33 Å, and one Zn atom has moved 1.2 Å away from it.", "These energies put the crystal 12 meV per atom above its competing phases of other formulas, which is within the functional's error, so it is taken as level with them, which narrows the chemical potentials' range or fixes them.", "At a charge of +1 the defect can capture an electron from the conduction-band bottom, which frees 1.88 eV. The atoms then move, by 9.5 amu^½ Å in mass-weighted distance, and give 0.57 eV to phonons, so the emission peaks at 1.31 eV. Of that relaxation, 0.13 eV is the correction for the cell's size, mostly for the ions' polarisation beyond it. The motion and its forces are only those within the cell. By the forces that set off that motion, the phonons' mean energy is 27 meV, and so the Huang–Rhys factor is 21. That makes the band 0.29 eV wide at half its height in the cold, and 0.42 eV at 300 K. The two states' parabolas cross 0.75 eV up, which is the classical barrier to capture without light. Any error in HSE06's gap passes into these energies. Stiff modes rule the phonons' mean energy, and far softer ones the atoms' motion, so that Huang–Rhys factor can't be trusted. In our tests in GaN, this method's emission peaks were 0.15 to 0.9 eV too low.", "That near the valence-band top, and at so high a charge, (+2/+1) may not lie in the gap at all, given the error of the correction for the cell's size.", "With the Fermi level at the valence-band top, the formation energy is 2.49 eV at a charge of +4 and 1.92 eV at +3. By these runs those charges are never stable, and in a larger cell the defect may not keep them.", "The level (+2/+1) lies inside r²SCAN's own valence band, and would leave the gap if it moved with that edge to HSE06's. Each charge's spin was chosen at a k-point that splits degenerate levels, and in PBEsol unless another came close there, so a higher one may be the true one. Only its likeliest places were calculated, so a lower one may have been missed. Only the nearest neighbours are listed, so longer bonds may be left out."], "on_the_method": {"known_error": "This sort of defect wasn't checked systematically, but donors' levels deeper than 0.1 eV were 0.4 eV from measured ones on average, and anion vacancies' 0.6 eV; formation energies were 0.5 eV off for Schottky and Frenkel pairs, nearly all in halides, and a like calculation of neutral oxygen vacancies was 0.8 eV off."}}, "run_times": {"this_property": ["Our DFT code, r²SCAN single point (6 atoms, 64 k-points): 4 s on 4 vCPUs (Intel Xeon 6975P-C).", "Our DFT code, HSE06 single point (6 atoms, 72 k-points): 13 s on 16 vCPUs (AMD EPYC).", "Our DFT code, r²SCAN single point with band energies (6 atoms, 135 k-points, bands at 4 k-points): 7 s on 4 vCPUs (Intel Xeon 6975P-C).", "Our DFT code, r²SCAN DFPT Γ-point phonons, permittivity and Born charges with their ground state (6 atoms, 120 k-points, 540-point k-mesh for the density and further k-points of its own for the field's response): 2.2 min on 4 vCPUs (Intel Xeon 6975P-C).", "pydefect, finite-size charge corrections, 28 runs: 1 to 3 s each on 4 vCPUs, summing to 59 s.", "Its runs, timed or not, include those on the perfect crystal, and any on an element, but not those behind its hull of competing phases."]}}